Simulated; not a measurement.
{"formula": "CaLa4Si3O13", "space_group": "P6_3", "property": "surface energy and band edges", "of": {"face": "(1 0 -1 1)", "terminations": ["O, with La at 0.30 Å, 2 O at 0.79 Å and LaSiO at 1.28 Å beneath it as cut", "O, with La at 0.45 Å and 2 O at 1.07 Å beneath it as cut"]}, "method": {"name": "r²SCAN on a slab", "program": "dft"}, "notes": ["The cut isn't flat, but goes round some atoms.", "The cut breaks 14.1 La–O (2.32 to 2.77 Å) and 2.8 Ca–O (2.37 Å) bonds per nm², for the two new faces together.", "The slab's two sides differ, so its energy and stress are their means, and any pair of numbers is in the order of the terminations.", "The slab is bare and stoichiometric. A learned potential (PET-OMat) chose its cut.", "The remaining notes are on the crystal's structure and ground state.", "The gap in r²SCAN is typically 20 to 30% too narrow, by our tests."], "caution": "Some of these results are doubtful; see the notes after them.", "values": {"mean_surface_energy_J_per_m2": null, "ionisation_energy_eV": null, "electron_affinity_eV": null}, "structure": {"cell": {"a": 9.653, "c": 7.143}, "sites": [["Ca", "2b", "1/3", "2/3", 0.0074], ["La", "2b", "1/3", "2/3", 0.5063], ["La", "6c", 0.0141, 0.769, 0.2539], ["Si", "6c", 0.0301, 0.6268, 0.7524], ["O", "2a", 0, 0, 0.212], ["O", "6c", 0.0713, 0.7541, 0.9237], ["O", "6c", 0.1023, 0.7379, 0.5648], ["O", "6c", 0.1285, 0.5314, 0.7724], ["O", "6c", 0.1619, 0.4906, 0.2421]], "relaxed_in": "r²SCAN", "starting_structure": "a calculated one from the Materials Project", "slab": {"atoms": 126, "thickness_A": 16.3, "surface_cell": {"a": 9.65, "b": 12.01, "gamma": 66.3}}}, "ground_state": {"method": "r²SCAN", "program": "dft", "energy_above_hull_meV_per_atom": 0, "magnetic_order": "none"}, "notes_on_the_results": {"notes": ["As cut, the slab has an electric field inside, from a polar cut or from charge that passes between its sides, and it wasn't relaxed. Another termination of this face needn't have one. Such a field tilts a slab's levels, and makes its energy depend on its thickness. So its figures are unreliable, and none is given as a value."], "on_the_method": {"known_error": "None applies, since it gives no value."}}, "run_times": {"this_property": ["The learned potential PET-OMat, first guess at the structure, which DFT may not use (42 atoms): 11 s on 4 vCPUs (AMD EPYC).", "The learned potential PET-OMat, screening and relaxations of candidate slabs, 6 runs: from 2.8 min (at most 128 atoms, 1 face) to 14 min (at most 200 atoms, 6 faces) on 16 vCPUs, summing to 40 min.", "r²SCAN single point, 8 runs: from 16 s (84 atoms, 4 k-points, cell with vacuum) to 5.0 min (42 atoms, 448 k-points) on 16 vCPUs, summing to 17 min.", "r²SCAN single point, 3 runs (42 atoms): from 29 s (30 k-points) to 40 s (28 k-points) on 4 vCPUs, summing to 1.7 min.", "r²SCAN single point (210 atoms, 32 k-points, cell with vacuum): 9.2 min on 32 vCPUs (AMD EPYC).", "r²SCAN single point, 2 runs (42 atoms): 33 s (36 k-points) and 49 s (30 k-points) on 4 vCPUs (Intel Xeon).", "r²SCAN relaxation in a fixed cell, 2 runs (6 k-points, cell with vacuum): 37 s (84 atoms, 6 steps) and 4.1 min (126 atoms, 7 steps) on 16 vCPUs.", "r²SCAN single point with band energies (126 atoms, 9 k-points, bands at 14 k-points, cell with vacuum): 3.1 min on 16 vCPUs (AMD EPYC).", "r²SCAN single point with band energies, 2 runs (42 atoms, bands at 1 k-point): 15 s (12 k-points) and 23 s (3×3×3 k-mesh) on 4 vCPUs (AMD EPYC).", "HSE06 single point with band energies (42 atoms, 12 k-points, bands at 1 k-point): 32 s on 16 vCPUs (AMD EPYC).", "HSE06 single point (84 atoms, 4 k-points, cell with vacuum): 89 s on 16 vCPUs (AMD EPYC).", "Together these used 23 vCPU-hours.", "These runs were for 5 cuts of its faces together."]}}